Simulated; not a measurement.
{"formula": "SrZn2O3", "space_group": "Immm", "property": "point defect", "of": {"defect": "F on O's site", "site": ["O", "2c", 0.5, 0.5, 0]}, "method": {"name": "HSE06 supercell at one k-point, with the atoms held where r²SCAN left them after a search in PBEsol, and corrected for its size", "program": "VASP 6.6.1, with our DFT code for the band gap and the permittivities, and pydefect 0.10.1 for the correction", "known_error": "Twenty donors' levels were 0.13 eV from measured ones on average, but the eight deeper than 0.1 eV were 0.3 off and the worst 1.2."}, "notes": ["Charges from +1 to −1 were calculated, in a supercell of 54 atoms whose images lie 9.6 Å apart. There, at one mean-value k-point, away from Γ, VASP relaxed eleven defect structures with PBEsol, and then, with r²SCAN, the best at each charge that the defect held. A relaxation stops, often at its first step in the second functional, once it is predicted to gain under 4 meV more in the first or 8 meV in the second, and that gain is counted. One that runs out of steps may have up to 50 meV left. The size correction (after Kumagai and Oba) uses a static permittivity of 13 to 31 by axis. Of two sites it is on the one that is lowest at a charge of +1, by 0.19 eV in PBEsol. Its other charges were started only there, and on another site its levels may differ.", "Only the nearest neighbours are listed, so longer bonds may be left out.", "The remaining notes are on the crystal's structure and ground state.", "The gap of an oxide of Zn, Cd, In or tetravalent Sn in r²SCAN is often half the real one."], "caution": "Some of these results are doubtful; see the notes after them.", "structure": {"cell": {"a": 3.322, "b": 4.261, "c": 10.433}, "sites": [["Sr", "2a", 0, 0, 0], ["Zn", "4i", 0, 0, 0.3119], ["O", "2c", 0.5, 0.5, 0], ["O", "4j", 0.5, 0, 0.1986]], "relaxed_in": "r²SCAN", "starting_structure": "a calculated one from the Open Quantum Materials Database"}, "values": {"host_band_gap_eV": 2.98, "stable_charges": [1, 0], "transition_levels": [{"charges": "+1/0", "above_valence_band_eV": 2.97, "below_conduction_band_eV": 0.01, "kind": "shallow donor"}]}, "ground_state": {"method": "r²SCAN", "program": "our DFT code", "energy_above_hull_meV_per_atom": 33, "magnetic_order": "none"}, "notes_on_the_results": {"notes": ["VASP then ran HSE06 on two of the defect's structures and on the perfect cell, with the atoms held. Those are the states that were stable in r²SCAN or might become so, and the hybrid hasn't tested any other charge. The valence-band top is the perfect cell's highest level, moved by r²SCAN's step from its k-point to the true top, and the gap of 3.0 eV is HSE06's by our DFT code.", "As the Fermi level rises through the gap, the defect's charge goes from +1 to 0. (+1/0) is shallow: no deeper state of its electron was found, and a hydrogen-like model with a calculated band mass of 0.31 free-electron masses binds it by roughly 0.01 eV. No negative state was found to be stable in the gap.", "Counting from the valence-band top, the study from r²SCAN's energies, in the same gap, has (+1/0) shallow, about 0.01 eV from the conduction-band bottom by a hydrogen-like model.", "At a charge of +1, it has 2 Zn at 2.11 Å and 4 Sr at 2.80 Å, where O had 2 Zn at 1.96 Å and 4 Sr at 2.70 Å.", "In HSE06 some of the charge is in a band at a charge of 0, so that state is left out.", "At a charge of −1 the extra electrons spread widely from each of the search's usual starting structures that settled in PBEsol, whose conduction band lies too low. So three distorted starting structures were relaxed again at a k-point where that band lies 0.81 eV higher. The lowest structure that kept those electrons localised was relaxed in r²SCAN at the usual k-point, and kept them there too.", "These further numbers aren't settled. A state at a charge of 0 isn't counted, since some of the charge is in a band. If it is counted, then by HSE06's own states, at +1 and 0, (+1/0) lies 0.39 eV inside the conduction band. The energy of so spread an electron depends on the cell. At its one k-point, the perfect crystal's lowest empty level lies 0.86 eV above the conduction-band bottom, and the electron gains up to 0.20 eV by exchange with itself.", "A shallow level's depth isn't the hybrid's own, since the model takes its mass and permittivity from the study in r²SCAN. HSE06 often makes so wide a gap too narrow, by a few tenths of an eV or, in the widest, by over 2 eV, so levels may lie further from one edge or both than is given, and one just inside the true gap may be missed."]}, "run_times": {"this_property": ["Our DFT code, r²SCAN single point (6 atoms, 144 k-points): 5 s on 4 vCPUs (AMD EPYC).", "Our DFT code, HSE06 single point with band energies (6 atoms, 144 k-points, bands at 1 k-point): 15 s on 16 vCPUs (AMD EPYC).", "Our DFT code, r²SCAN single point with band energies (6 atoms, 243 k-points, bands at 4 k-points): 7 s on 4 vCPUs (AMD EPYC).", "Our DFT code, r²SCAN DFPT Γ-point phonons, permittivity and Born charges with their ground state (6 atoms, 200 k-points, further k-points of its own for the field's response): 13 s on 16 vCPUs (AMD EPYC).", "pydefect, finite-size charge corrections, 12 runs: 2 to 3 s each on 4 vCPUs, summing to 32 s.", "Its runs, timed or not, include those on the perfect crystal, and the semilocal search for the defect's structures."]}}